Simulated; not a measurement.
{"material": "amorphous SiO₂/largely crystalline HfO₂ with an oxide layer of 75% Pm and 25% Lu", "family": "dipole layers between amorphous silica and largely crystalline hafnia", "design": {"dopant": "Pm", "codopant": "Lu", "share": 25}, "added_cations_1e14_per_cm2": {"Lu": 1.81, "Pm": 5.44}, "method": "Learned potentials made this structure. NEP89 quenched the two films, and PET-MAD relaxed them, and then, with every mass set to 25 u, melted the middle of the stack at 5000 K, held it at 3200 K for 4.5 ps, cooled it to 1400 K in 9 ps and then to 100 K, and relaxed it. r²SCAN in our DFT code at 500 eV (PAW, Γ point, dipole correction) then relaxed it for up to 12 steps, towards 0.12 eV/Å. Atoms tagged 0 stayed where the potentials put them, and those tagged 2 moved as one body. The undoped stacks' and crystalline oxides' values were calculated beforehand in our DFT code, with the same PAW files. A threshold shift is the vacuum step of a blank, which is the same stack with a layer of HfO₂, less this stack's. The learned potential is poor for open 4f shells, so it melted La in place of Pm, and only the DFT relaxation tells the two apart. There Pm is trivalent, with its 4f electrons held in the core, so their levels are left out of the gap.", "check_against_measurements": "This method missed its check: for six elements, differences between mean shifts were 0.32 V off, where 0.25 was allowed and predicting no change gives 0.44. That supports a large change's direction, and not its size. The other quantities are unchecked. No measured shift was compared for Lu. No measured shift was compared for Pm.", "limits": "There is no silicon channel, gate metal or fixed charge, and the layer was put at the interface by hand. The potentials have no explicit long-range electrostatics. PET-MAD's energies favour large dipoles more than r²SCAN's do, so it probably exaggerates differences between layers. The slab's free faces can set its gap. The melt's height is fixed by an assumed volume for each oxide, which the added thickness mostly repeats.", "note": "This is one small glass. Its step scatters from glass to glass by 0.6 to 1.2 V, depending on the layer, so only the mean of many is a prediction. A state's shares are as our DFT code divides it among the atoms, and another division would give other shares.", "caution": "Some of these results are doubtful; see the notes after them.", "zero_of_the_shifts": "The blank only adds HfO₂ to HfO₂, which should shift nothing, yet its vacuum step lies 0.26 ± 0.05 V from that of the stack with no layer, for an unknown cause. So the zero of these shifts is unsure by about that much, and those from the blank were mostly more negative than the measured ones.", "threshold_shift_of_all_cells_V": {"mean": -0.465, "standard_error": 0.071, "cells": 128, "mean_from_the_stack_with_no_layer": -0.201}, "r2SCAN": {"vacuum_step_hafnia_less_silica_eV": -0.686, "slab_gap_eV": 3.982, "highest_filled_state_shares": {"O": 0.95, "Si": 0.0, "Hf": 0.03, "Pm": 0.01, "Lu": 0.01}, "lowest_empty_state_shares": {"O": 0.63, "Si": 0.12, "Hf": 0.04, "Pm": 0.18, "Lu": 0.03}, "threshold_shift_V": -1.172, "largest_force_left_eV_per_angstrom": 0.089, "dopants": {"Lu": {"effective_coordination_number": 4.88, "oxygen_bond_angstrom": 2.173, "share_of_its_oxygens_on_Si": 0.73, "share_of_its_oxygens_on_Hf": 0.36}, "Pm": {"effective_coordination_number": 5.37, "oxygen_bond_angstrom": 2.382, "share_of_its_oxygens_on_Si": 0.52, "share_of_its_oxygens_on_Hf": 0.59}}, "Si_O_Si_bridges": 41, "oxygens_on_one_Si": 14, "O_O_bonds": 0}, "structure_from_the_learned_potentials": {"cell_angstrom": [10.5, 10.5, 29.0], "elements": "O O Si O Si O O O O O Si Si O O O O O O O Si O O Si O O O O O Si O O O O Si O Si O Si O O Si O O O Si O O O Si O Si Si Si Si Si O O O O O O O O O Si Si Si Si O Si O Si Hf O O O Hf Hf O O O O O O Hf Hf O O O O O O O O O O O O O O O Hf Hf O O Hf Hf O O Hf Hf O O O Hf O O Hf Hf Hf O Hf O O O O O Hf O O Hf Hf O Hf O O O O Hf Hf O O Hf Hf O O Pm O O O Pm O Pm O Pm O Lu Pm O O O Pm Lu O", "tags": "00010011011110000011101100110101000001010110010010111111110011111000000011221221212122212111122122222211211112222122112211212112221121111212111211111111111111111111", "positions_angstrom": [[3.497, 2.172, 6.168], [4.709, 10.22, 8.495], [0.591, 2.062, 8.53], [8.163, 4.493, 10.501], [2.102, 1.363, 6.178], [1.678, 7.81, 5.07], [0.775, 1.69, 10.131], [1.822, 9.587, 13.763], [9.574, 1.588, 8.186], [7.326, 2.488, 9.19], [6.93, 3.975, 9.61], [9.522, 5.195, 11.042], [5.676, 3.952, 10.655], [1.025, 2.388, 5.513], [9.637, 4.157, 6.261], [4.038, 8.484, 5.722], [7.383, 0.137, 8.137], [5.687, 0.768, 6.328], [5.084, 8.274, 10.335], [4.872, 5.142, 11.414], [9.446, 6.693, 10.473], [10.448, 8.305, 8.803], [4.818, 0.959, 9.581], [8.0, 2.422, 14.561], [1.365, 6.654, 7.451], [8.922, 6.267, 7.882], [7.723, 8.342, 9.569], [2.386, 7.908, 9.726], [2.509, 8.99, 5.828], [9.299, 5.348, 12.688], [2.26, 10.498, 5.303], [3.802, 1.271, 10.757], [4.19, 7.248, 8.099], [8.236, 1.189, 9.005], [9.948, 6.637, 5.535], [6.011, 10.142, 7.469], [7.526, 5.428, 5.841], [3.924, 7.393, 9.652], [5.747, 3.474, 6.243], [0.166, 7.541, 13.156], [4.978, 2.168, 6.782], [6.922, 7.245, 14.247], [0.372, 4.444, 10.765], [4.911, 2.234, 8.426], [9.001, 5.64, 6.39], [4.43, 7.778, 13.378], [5.216, 6.1, 6.203], [1.629, 1.094, 7.726], [10.294, 0.858, 11.248], [0.963, 3.523, 7.89], [10.385, 6.059, 13.777], [9.084, 7.427, 9.097], [6.842, 1.46, 15.241], [0.391, 9.151, 13.133], [5.951, 7.467, 12.976], [4.007, 5.938, 10.317], [3.861, 4.68, 12.538], [0.268, 9.83, 11.628], [6.573, 4.87, 8.296], [2.074, 9.091, 7.381], [7.874, 0.496, 16.176], [6.138, 0.139, 10.452], [8.85, 0.716, 10.466], [6.332, 0.829, 18.318], [6.533, 9.02, 10.523], [6.244, 4.941, 6.689], [4.938, 7.596, 6.731], [1.471, 7.997, 8.376], [6.199, 8.6, 7.003], [1.042, 6.544, 5.852], [1.518, 5.007, 5.568], [0.704, 3.779, 6.288], [8.085, 10.122, 18.178], [0.944, 9.947, 16.613], [6.416, 6.467, 22.115], [9.916, 3.944, 21.925], [6.465, 1.921, 20.013], [8.166, 5.352, 22.407], [8.162, 9.231, 23.861], [2.866, 0.28, 18.5], [6.416, 3.942, 21.923], [8.182, 0.497, 20.271], [2.916, 6.466, 22.116], [8.197, 6.568, 20.42], [4.666, 5.352, 22.407], [1.164, 0.104, 22.393], [8.169, 6.792, 23.927], [6.675, 8.926, 18.991], [9.915, 1.223, 22.107], [4.772, 5.782, 20.313], [8.13, 3.006, 19.618], [3.192, 2.837, 17.686], [1.344, 2.723, 15.739], [4.663, 9.232, 23.864], [4.666, 6.791, 23.93], [3.056, 5.704, 18.213], [6.413, 9.195, 21.911], [4.664, 3.978, 23.876], [9.916, 6.469, 22.105], [4.664, 1.536, 23.921], [9.916, 9.198, 21.909], [6.417, 7.941, 23.497], [3.391, 2.408, 15.562], [7.121, 4.974, 16.194], [2.916, 9.192, 21.91], [9.831, 2.016, 19.974], [0.888, 9.947, 18.646], [9.778, 6.051, 18.146], [1.012, 0.577, 20.315], [1.165, 5.352, 22.406], [9.916, 7.94, 23.492], [1.166, 3.978, 23.878], [1.165, 1.535, 23.924], [1.131, 5.802, 20.309], [2.916, 7.941, 23.498], [2.915, 1.219, 22.105], [3.229, 2.197, 13.533], [8.214, 6.465, 16.969], [9.916, 2.685, 23.505], [6.415, 2.685, 23.503], [4.391, 8.225, 19.795], [2.579, 9.142, 15.828], [8.164, 3.978, 23.879], [9.808, 0.943, 18.23], [2.914, 3.942, 21.922], [9.581, 8.878, 18.946], [4.669, 0.587, 20.324], [4.664, 0.103, 22.391], [1.161, 6.791, 23.927], [6.415, 1.219, 22.109], [4.781, 9.802, 18.625], [3.011, 2.002, 19.541], [8.165, 1.536, 23.925], [2.95, 6.775, 19.848], [3.571, 0.379, 15.302], [1.085, 2.974, 19.377], [2.156, 7.26, 15.52], [1.164, 9.231, 23.863], [10.06, 7.099, 19.862], [8.165, 0.106, 22.392], [6.637, 6.335, 18.261], [5.612, 2.362, 15.777], [6.293, 7.214, 20.016], [2.915, 2.685, 23.501], [9.463, 5.965, 15.127], [1.487, 8.141, 19.307], [1.92, 3.269, 11.956], [6.757, 8.669, 12.127], [6.319, 0.287, 14.198], [8.088, 8.445, 16.676], [5.11, 4.525, 17.718], [3.798, 4.478, 15.599], [1.295, 4.455, 17.551], [4.138, 8.85, 17.026], [7.402, 4.633, 14.104], [10.5, 1.749, 12.583], [3.155, 5.98, 14.281], [10.226, 1.303, 15.156], [4.844, 3.026, 19.593], [6.058, 6.04, 12.138], [9.644, 9.752, 14.021], [4.08, 0.151, 13.032], [7.733, 9.204, 14.734], [1.231, 5.169, 13.68]]}, "structure_after_r2SCAN": {"cell_angstrom": [10.5, 10.5, 29.0], "elements": "O O Si O Si O O O O O Si Si O O O O O O O Si O O Si O O O O O Si O O O O Si O Si O Si O O Si O O O Si O O O Si O Si Si Si Si Si O O O O O O O O O Si Si Si Si O Si O Si Hf O O O Hf Hf O O O O O O Hf Hf O O O O O O O O O O O O O O O Hf Hf O O Hf Hf O O Hf Hf O O O Hf O O Hf Hf Hf O Hf O O O O O Hf O O Hf Hf O Hf O O O O Hf Hf O O Hf Hf O O Pm O O O Pm O Pm O Pm O Lu Pm O O O Pm Lu O", "tags": "00010011011110000011101100110101000001010110010010111111110011111000000011221221212122212111122122222211211112222122112211212112221121111212111211111111111111111111", "positions_angstrom": [[3.497, 2.172, 6.168], [4.709, 10.22, 8.495], [0.591, 2.062, 8.53], [8.166, 4.463, 10.452], [2.102, 1.363, 6.178], [1.678, 7.81, 5.07], [0.795, 1.714, 10.124], [2.023, 9.482, 13.439], [9.574, 1.588, 8.186], [7.31, 2.472, 9.142], [6.924, 3.949, 9.587], [9.551, 5.159, 10.922], [5.676, 3.88, 10.628], [1.025, 2.388, 5.513], [9.637, 4.157, 6.261], [4.038, 8.484, 5.722], [7.383, 0.137, 8.137], [5.687, 0.768, 6.328], [5.076, 8.283, 10.341], [4.842, 5.064, 11.346], [9.424, 6.683, 10.44], [10.448, 8.305, 8.803], [4.823, 0.956, 9.569], [8.106, 2.446, 14.279], [1.365, 6.654, 7.451], [8.922, 6.267, 7.882], [7.718, 8.346, 9.53], [2.389, 7.894, 9.726], [2.509, 8.99, 5.828], [9.356, 5.289, 12.564], [2.26, 10.498, 5.303], [3.785, 1.23, 10.718], [4.19, 7.248, 8.099], [8.236, 1.189, 9.005], [9.948, 6.637, 5.535], [6.011, 10.142, 7.469], [7.526, 5.428, 5.841], [3.93, 7.392, 9.647], [5.747, 3.474, 6.243], [0.228, 7.512, 12.951], [4.978, 2.168, 6.782], [7.003, 7.161, 14.167], [0.388, 4.416, 10.601], [4.911, 2.234, 8.426], [9.001, 5.64, 6.39], [4.481, 7.755, 13.324], [5.216, 6.1, 6.203], [1.629, 1.094, 7.726], [10.324, 0.86, 11.209], [0.963, 3.523, 7.89], [10.447, 6.046, 13.604], [9.081, 7.437, 9.08], [6.931, 1.478, 14.915], [0.519, 9.118, 12.942], [5.988, 7.383, 12.94], [4.084, 5.918, 10.228], [3.729, 4.639, 12.37], [0.31, 9.82, 11.464], [6.573, 4.87, 8.296], [2.074, 9.091, 7.381], [7.972, 0.489, 15.821], [6.137, 0.121, 10.459], [8.85, 0.751, 10.474], [6.456, 0.804, 17.931], [6.538, 9.003, 10.505], [6.244, 4.941, 6.689], [4.938, 7.596, 6.731], [1.471, 7.997, 8.376], [6.199, 8.6, 7.003], [1.042, 6.544, 5.852], [1.518, 5.007, 5.568], [0.704, 3.779, 6.288], [8.204, 10.082, 17.817], [1.085, 9.974, 16.245], [6.55, 6.441, 21.708], [10.05, 3.918, 21.518], [6.598, 1.905, 19.615], [8.3, 5.325, 22.0], [8.296, 9.205, 23.454], [3.002, 0.286, 18.126], [6.55, 3.916, 21.516], [8.327, 0.477, 19.875], [3.049, 6.44, 21.71], [8.327, 6.566, 20.005], [4.799, 5.326, 22.0], [1.298, 0.078, 21.986], [8.303, 6.766, 23.52], [6.796, 8.917, 18.631], [10.049, 1.197, 21.7], [4.888, 5.768, 19.922], [8.264, 2.988, 19.24], [3.3, 2.872, 17.388], [1.39, 2.752, 15.514], [4.797, 9.206, 23.458], [4.8, 6.765, 23.523], [3.196, 5.718, 17.828], [6.547, 9.169, 21.505], [4.798, 3.952, 23.469], [10.05, 6.443, 21.698], [4.797, 1.51, 23.515], [10.05, 9.172, 21.503], [6.55, 7.915, 23.091], [3.469, 2.388, 15.326], [7.248, 4.859, 16.001], [3.049, 9.166, 21.504], [9.957, 2.005, 19.584], [1.014, 9.933, 18.268], [9.924, 6.003, 17.781], [1.145, 0.568, 19.92], [1.298, 5.326, 21.999], [10.05, 7.913, 23.085], [1.3, 3.952, 23.471], [1.299, 1.509, 23.517], [1.276, 5.788, 19.905], [3.049, 7.915, 23.091], [3.048, 1.192, 21.699], [3.286, 2.183, 13.318], [8.297, 6.433, 16.675], [10.049, 2.659, 23.098], [6.549, 2.658, 23.096], [4.515, 8.233, 19.427], [2.696, 9.09, 15.498], [8.298, 3.952, 23.473], [9.936, 0.943, 17.798], [3.048, 3.916, 21.515], [9.724, 8.868, 18.578], [4.796, 0.587, 19.934], [4.798, 0.076, 21.984], [1.294, 6.764, 23.52], [6.549, 1.193, 21.702], [4.905, 9.787, 18.237], [3.15, 1.987, 19.194], [8.299, 1.51, 23.519], [3.083, 6.778, 19.462], [3.67, 0.38, 15.07], [1.193, 2.969, 19.008], [2.097, 7.229, 15.299], [1.298, 9.204, 23.457], [10.2, 7.08, 19.469], [8.299, 0.079, 21.985], [6.665, 6.351, 17.894], [5.698, 2.366, 15.462], [6.401, 7.214, 19.647], [3.049, 2.658, 23.094], [9.517, 5.947, 14.928], [1.625, 8.133, 18.896], [1.803, 3.286, 12.003], [6.816, 8.575, 12.082], [6.394, 0.318, 13.863], [8.223, 8.438, 16.357], [5.185, 4.546, 17.392], [3.908, 4.474, 15.353], [1.45, 4.443, 17.267], [4.276, 8.79, 16.662], [7.532, 4.616, 13.92], [10.56, 1.714, 12.565], [3.199, 5.977, 14.114], [10.265, 1.266, 15.087], [5.006, 3.024, 19.196], [6.023, 5.919, 12.152], [9.83, 9.75, 13.88], [4.164, 0.202, 12.853], [7.84, 9.201, 14.422], [1.27, 5.124, 13.51]]}, "notes_on_the_results": {"known_limit": "Where our DFT code holds a lanthanide's 4f shell in the core, it uses pslibrary's PAW files with an added f projector. That projector was set by agreement with VASP, so a repeat in VASP isn't wholly independent. "}, "run_times": ["melt and quench of 2 cells with the learned potential PET-MAD, 64 runs (164 atoms): 3,929 to 6,379 s each on 4 vCPUs (AMD EPYC).", "r²SCAN relaxation in our DFT code, 128 runs (164 atoms): 197 to 1,053 s each on 16 vCPUs (AMD EPYC, Intel Xeon).", "HSE06 single point in our DFT code, 4 runs (164 atoms): 778 to 956 s each on 16 vCPUs (AMD EPYC, Intel Xeon)."]}